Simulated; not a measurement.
{"formula": "CaNi2Ga2B", "space_group": "P4/mmm", "property": "optical response and colour of a metal", "method": {"name": "r²SCAN", "program": "dft", "known_error": "In our tests on 21 metals, its reflectance near 633 nm missed the measured one by 4 percentage points in the median, but by 19 to 28 in copper, TiN and AuAl₂, and in an earlier test by 38 in VN."}, "notes": ["The spectrum is that of independent particles, without local fields or spin–orbit coupling. The free electrons' damping isn't calculated, but taken as 0.1 eV. The transitions between bands are smeared by 0.1 eV, and their lifetimes, which would smooth peaks and dips, are left out.", "A reflectance is a flat surface's at normal incidence, and the colour is that of its mirror reflection in daylight. They and ε are means over polarisations. The film is free-standing and has that mean ε, and the sunlight is AM1.5G. The sphere is far smaller than the wavelength, and a value for a range is a mean over photon energy. The dip is the lowest clear local minimum from 390 to 750 nm, and its place is only rough.", "The lowest plasmon is taken as the first energy at which ε₁ rises through zero with an ε₂ under 2, or under 5 if that zero is sharp. The strongest peak of energy loss can lie far higher. Over 8 eV ε₁ often grazes zero, so the plasmon can be many eV wide, and another zero could have counted. Its energy hasn't been tested against measurement."], "structure": {"cell": {"a": 3.965, "c": 5.498}, "sites": [["Ca", "1a", 0, 0, 0], ["Ni", "2e", 0, 0.5, 0.5], ["Ga", "2h", 0.5, 0.5, 0.2388], ["B", "1b", 0, 0, 0.5]], "relaxed_in": "r²SCAN", "starting_structure": "a calculated one from the Alexandria database"}, "values": {"unscreened_plasma_energy_of_free_electrons_eV": 4.64, "least_unscreened_plasma_energy_over_polarisations_eV": 3.27, "polarisation_of_plasmon_and_onset": "across c", "lowest_plasmon_eV": 14.61, "interband_onset_eV": null, "reflectance_percent": {"450 nm": 41, "550 nm": 48, "633 nm": 45, "650 nm": 44}, "permittivity_at_633_nm": {"ε1": 3.0, "ε2": 13}, "dip_in_reflectance": {"wavelength_nm": 440, "reflectance_percent": 41}, "interband_ε2": {"0.5 eV": 44, "0.75 eV": 19, "1 eV": 20, "1.25 eV": 25, "1.5 eV": 12, "2 eV": 13, "3 eV": 14, "5 eV": 8.7}, "colour_CIELAB": {"L*": 74, "a*": -2, "b*": 6, "C*": 6}, "sunlight_absorbed_by_an_opaque_piece_percent": 45, "daylight_through_a_10_nm_film_percent": 34, "width_of_hyperbolic_range_eV": 0.0, "absorption_of_a_small_sphere_in_water_um2_per_um3": {"400 to 700 nm": 18, "700 to 1350 nm": 7.9}, "mean_interband_ε2_from_800_to_2500_nm": 23}, "ground_state": {"method": "r²SCAN", "program": "dft", "energy_above_hull_meV_per_atom": 88, "magnetic_order": "none"}, "notes_on_the_results": {"notes": ["The free electrons' plasma energy is 4.64 eV (5.2 across c and 3.3 along c). The plasmon is given for light polarised across c, where the crystal conducts best. That polarisation's ε₁ first rises through zero at 1.89 eV, but with an ε₂ of 13 that is too damped to count as a plasmon. The lowest zero that is sharp, or has little loss, is the plasmon at 14.61 eV.", "Up to 8 eV, the mean ε₂ of the transitions between bands has local peaks of 29 at 1.2 eV, 14 at 2.1 eV and 14 at 3.1 eV. For light polarised across c, the ε₂ of the transitions between bands is already over 1 at 0.3 eV, the lowest energy that is looked at, so no onset is given. A clear window, in which it stays under 1 just above the plasmon, is looked for only where the plasmon lies under 5 eV.", "At 633 nm, depending on the polarisation, it reflects 47% across c and 40% along c, a contrast of 7 points.", "The absorption of a small sphere of it in water has no strong, clear peak between 0.5 and 5 eV, but rises to 62 μm² per μm³ by 5 eV. The sphere's plasmon needs ε₁ near −3.5 and a small ε₂.", "From 3.19 eV to 3.94 eV, ε₁ is negative for one polarisation and positive for another, and that is the widest of several such stretches. But to count as hyperbolic it has to be larger in size than ε₂ in both, and no such range is 0.05 eV wide. Within that stretch it comes nearest at 3.31 eV, where ε is 2.2 + 10i across c and −4.4 + 20i along c."]}, "run_times": {"this_property": ["r²SCAN single point with independent-particle optics (6 atoms, 720 k-points, 180-point k-mesh for the optics, 82 bands, k·p interpolation between the k-points): 37 s on 4 vCPUs (Intel Xeon)."]}}